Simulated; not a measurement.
{"formula": "BaPTe3", "space_group": "P2_1/c", "property": "effective masses", "method": {"name": "r²SCAN+rVV10 without spin–orbit coupling or phonons, as the bare bands' conductivity masses, averaged over each edge's carriers at 300 K", "program": "The DFT code and BoltzTraP2 26.3.1", "known_error": "In our tests against HSE06 with spin–orbit coupling, r²SCAN's mean masses were 8% off for the electrons of 12 semiconductors and 13% off for the holes of nine, which were mostly too light."}, "notes": ["A carrier's mass is the harmonic mean over directions.", "The distance to the next band is the least at one k-point, among the states within 0.1 eV of the edge.", "Spin–orbit coupling on its heavy atoms can change the masses markedly.", "Coordinates of k are in the reciprocal axes of the conventional cell.", "The remaining notes are on the crystal's structure and ground state.", "The gap in r²SCAN+rVV10 is typically 20 to 30% too narrow, by our tests."], "structure": {"cell": {"a": 7.745, "b": 8.346, "c": 13.169, "beta": 124.66}, "sites": [["Ba", "4e", 0.2212, 0.0903, 0.2531], ["P", "4e", 0.1023, 0.6046, 0.0579], ["Te", "4e", 0.1449, 0.1991, 0.9597], ["Te", "4e", 0.2718, 0.7159, 0.9617], ["Te", "4e", 0.3493, 0.5023, 0.2667]], "relaxed_in": "r²SCAN+rVV10", "starting_structure": "a calculated one from the Alexandria database"}, "values": {"electron_mass_mₑ": 0.66, "electron_masses_by_direction_mₑ": {"at 7° from the normal to the bc plane": 0.49, "along b": 0.59, "at 7° from c": 1.2}, "electron_density_of_states_mass_mₑ": 1.7, "effective_density_of_conduction_states_at_300_K_per_cm3": 5.7e+19, "conduction_bottom_at": "near k = (0.24, 0.32, −0.67)", "distance_to_the_next_conduction_band_eV": 0.08, "hole_mass_mₑ": 1.4, "hole_masses_by_direction_mₑ": {"along c": 0.94, "along b": 1.5, "normal to the bc plane": 2.1}, "hole_density_of_states_mass_mₑ": 2.0, "effective_density_of_valence_states_at_300_K_per_cm3": 7e+19, "valence_top_at": "zone-boundary point k = (0.5, 0, 0)", "distance_to_the_next_valence_band_eV": 0.0}, "ground_state": {"method": "r²SCAN+rVV10", "program": "dft", "energy_above_hull_meV_per_atom": 16, "magnetic_order": "none"}, "run_times": {"this_property": ["r²SCAN+rVV10 single point with band energies, 6 runs (20 atoms, 18 k-points): from 13 s (bands at 28 k-points) to 83 s (bands at 320 k-points) on 16 vCPUs (AMD EPYC), summing to 5.3 min.", "r²SCAN+rVV10 single point with band energies (20 atoms, 18 k-points, bands at 1 k-point): 20 s on 4 vCPUs (AMD EPYC).", "BoltzTraP2, band interpolation and Boltzmann transport (20 atoms, 10 bands, 679 irreducible k-points): 9 s on 4 vCPUs (AMD EPYC).", "Together these used 87 vCPU-minutes."]}}